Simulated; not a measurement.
{"formula": "NaMg(SO4)F·2H2O", "space_group": "P2_1/m", "property": "Seebeck coefficient against doping and temperature", "of": {"carriers": "electrons"}, "method": {"name": "Boltzmann equation at a constant relaxation time, on HSE06's bands with spin–orbit coupling, as our own script fitted them to its levels and r²SCAN's", "program": "The DFT code and BoltzTraP2 26.3.1", "known_error": "In our only tests with gaps over 1 eV in r²SCAN, on three oxides and TiCoSb, whose gaps reach 2.2 eV, it fell short of all 14 measured coefficients, typically by a third."}, "notes": ["BoltzTraP2 interpolated the bands from 135 k-points that symmetry leaves distinct, and misses further points near the edges by about 1 meV.", "Each mass is that of one parabolic band with as many electrons and the same conductivity or Seebeck coefficient.", "The values without an axis are for grains of all orientations side by side. In so low a symmetry the axes are the conductivity's principal ones, which are found anew at each doping and temperature.", "While one sign of carrier conducts, the coefficient depends on how the relaxation time changes with energy, and not on its length. The second set of values has scattering in proportion to the density of states, which in doped crystals missed measurements by more, nearly always falling short, and sometimes had the wrong sign.", "The highest power factor is sought among the dopings of 10¹⁷ to 10²¹ per cm³ that give the coefficient the carriers' own sign, and leave the Fermi level within 0.5 eV of the gap.", "Doping only moves the Fermi level in the static crystal's bands, which is crude at 10²¹ per cm³. Phonon drag and polarons are left out, and whether the crystal can be so doped or so heated isn't calculated.", "The remaining notes are on the crystal's structure and ground state.", "The gap in r²SCAN is typically 20 to 30% too narrow, by our tests."], "caution": "Some of these results are doubtful; see the notes after them.", "structure": {"cell": {"a": 5.687, "b": 7.201, "c": 7.171, "beta": 113.2}, "sites": [["Na", "2e", 0.37, 0.25, 0.8051], ["Mg", "2a", 0, 0, 0], ["H", "4f", 0.3006, 0.5942, 0.3748], ["H", "4f", 0.4277, 0.0708, 0.3071], ["S", "2e", 0.8518, 0.25, 0.3072], ["O", "2e", 0.1123, 0.25, 0.4599], ["O", "2e", 0.6636, 0.25, 0.4077], ["O", "4f", 0.2019, 0.5825, 0.8245], ["O", "4f", 0.33, 0.5441, 0.2595], ["F", "2e", 0.118, 0.25, 0.9823]], "relaxed_in": "r²SCAN", "starting_structure": "a measured one from the Crystallography Open Database"}, "values": {"net_doping_per_cm3": [1e+18, 1e+19, 1e+20, 1e+21], "seebeck_coefficient_microvolt_per_K": {"300 K": [-409, -218, -71, null], "600 K": [-499, -303, -128, null], "900 K": [-552, -355, -170, null]}, "seebeck_coefficient_with_scattering_by_density_of_states_microvolt_per_K": {"300 K": [-360, -175, -48, null], "600 K": [-452, -258, -93, null], "900 K": [-504, -308, -129, null]}, "seebeck_coefficient_by_axis_microvolt_per_K": {"best conducting": {"300 K": [-409, -218, -71, null], "600 K": [-499, -303, -128, null], "900 K": [-552, -355, -170, null]}, "second": {"300 K": [-409, -218, -71, null], "600 K": [-499, -303, -128, null], "900 K": [-552, -355, -170, null]}, "third": {"300 K": [-409, -218, -71, null], "600 K": [-499, -304, -128, null], "900 K": [-552, -356, -171, null]}}, "conductivity_over_relaxation_time_1e18_per_ohm_m_s": {"300 K": [0.054, 0.53, 5.2, null], "600 K": [0.053, 0.53, 5.2, null], "900 K": [0.052, 0.52, 5.1, null]}, "conductivity_over_relaxation_time_by_axis_1e18_per_ohm_m_s": {"best conducting": {"300 K": [0.055, 0.54, 5.3, null], "600 K": [0.054, 0.54, 5.3, null], "900 K": [0.053, 0.53, 5.2, null]}, "second": {"300 K": [0.053, 0.53, 5.2, null], "600 K": [0.052, 0.52, 5.1, null], "900 K": [0.051, 0.51, 5.1, null]}, "third": {"300 K": [0.053, 0.53, 5.1, null], "600 K": [0.052, 0.52, 5.1, null], "900 K": [0.051, 0.51, 5.0, null]}}, "fermi_level_above_the_conduction_band_bottom_eV": {"300 K": [-0.06, 0.01, 0.15, null], "600 K": [-0.17, -0.04, 0.13, null], "900 K": [-0.3, -0.12, 0.1, null]}, "conductivity_mass_in_electron_masses": {"300 K": [0.53, 0.53, 0.54, null], "600 K": [0.54, 0.54, 0.55, null], "900 K": [0.54, 0.55, 0.55, null]}, "seebeck_mass_in_electron_masses": {"300 K": [0.52, 0.52, 0.53, null], "600 K": [0.52, 0.52, 0.53, null], "900 K": [0.53, 0.53, 0.53, null]}, "highest_power_factor_over_relaxation_time_1e10_W_per_m_K2_s": {"300 K": 3.0, "600 K": 8.4, "900 K": 15}, "doping_at_that_power_factor_per_cm3": {"300 K": 3e+19, "600 K": 9e+19, "900 K": 2e+20}, "seebeck_coefficient_at_that_power_factor_microvolt_per_K": {"300 K": -129, "600 K": -133, "900 K": -133}, "gap_of_these_bands_eV": 7.2}, "ground_state": {"method": "r²SCAN", "program": "dft", "energy_above_hull_meV_per_atom": 0, "magnetic_order": "none"}, "notes_on_the_results": {"notes": ["The bands are r²SCAN's, corrected by a fit to HSE06's own levels at 39 k-points. Near the edges the fit misses a point that is left out of it by about 1 meV, on average.", "The bands have a gap of 7.20 eV, against a gap of 6.01 eV in r²SCAN with spin–orbit coupling.", "Within 0.3 eV of their bottom, the conduction bands have minima at Γ (one valley).", "A null Seebeck coefficient at one doping is where the Fermi level would lie over 0.5 eV beyond the gap, which wasn't calculated."]}, "run_times": {"this_property": ["r²SCAN+SOC single point with band energies, 4 runs (28 atoms, 40 k-points): from 19 s (bands at 9 k-points) to 48 s (bands at 80 k-points) on 16 vCPUs (AMD EPYC), summing to 2.1 min.", "Gaussian-process model of a hybrid's correction to the bands, 3 runs: 1 to 2 s each on 4 vCPUs (Intel Xeon), summing to 5 s.", "HSE06+SOC single point with band energies, 3 runs (28 atoms, 20 k-points, light settings): from 92 s (bands at 9 k-points) to 1.8 min (bands at 12 k-points) on 16 vCPUs (AMD EPYC), summing to 4.9 min.", "BoltzTraP2, band interpolation and Boltzmann transport (28 atoms, 8 bands, 135 irreducible k-points): 5 s on 4 vCPUs (Intel Xeon).", "BoltzTraP2, band interpolation and search for valleys (28 atoms, 8 bands, 135 irreducible k-points): 4 s on 4 vCPUs (Intel Xeon).", "Together these used 1.9 vCPU-hours."]}}